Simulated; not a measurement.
{"material": "amorphous C₉₁H₉ at 3.464 g/cm³", "family": "covalent amorphous films", "design": {"base": "C", "second": "H", "second_percent": 9, "third": null, "third_percent": 0, "fourth": null, "fourth_percent": 0, "packing": 105}, "nominal_atomic_percent": {"C": 91.0, "H": 9.0}, "method": "One cell of this glass, which learned potentials quenched from the melt and DFT then relaxed. One cell's values scatter about the glass's. Springs hindered gas molecules from forming while it was hot, and where there is Si they also hinder any O from bonding to C or H. The density is an input. So fast a quench leaves far more dangling bonds than a real film has, and the composition may really crystallise or unmix. VASP then calculated the cells in r²SCAN+rVV10 at one k-point, without spin. A cell counts as relaxed if no force is over 0.15 eV/Å. A learned potential proposes how the ions follow a strain or a field, and directions in which it slides are pinned. That can leave one cell's modulus a fifth too high. The moduli are Voigt's averages, an upper bound. Neighbours are counted within 0.4 Å of the sum of their covalent radii but not across four-membered rings, and their means are over the atoms other than hydrogen. The mean bond length averages each kind of bond's median, and leaves out bonds to hydrogen. The formation energy is from the elements' crystals and molecules, whose runs had their own cutoff and k-meshes, with no correction. The electrons' responses are plain r²SCAN's. The spectrum is of independent electrons on a finer mesh, with the empty bands raised by HSE06's shift. The index is at 633 nm, from ε∞ in a finite field, with that spectrum's dispersion. A defect's absorption can pull a cell's index below √ε∞.", "check_against_measurements": {"summary": "Against measurements on deposited films, at their measured densities, this method's mean error, and its root-mean-square error in a change, were: Young's modulus 15% high and 31% (9 cases, and 4 with no value); index 31% high and 76% (10 cases, and 7 with no value); dielectric constant κ 4% low and 23% (13 cases, and 1 with no value). Over amorphous materials of all sorts, they were 1% high and 2% for 50 bond lengths, and 1% high and 13% for 53 coordination numbers. The index did no better than predicting no change. No formation energy or thermal conductivity was compared.", "properties": {"Young's modulus": {"bar": "missed, with an error in a change of 31%, against a bar of 22% and 143% for predicting no change", "least_change_taken_as_resolved": "37%"}, "dielectric constant κ": {"bar": "missed, with an error in a change of 23%, against a bar of 15% and 40% for predicting no change", "least_change_taken_as_resolved": "27%"}, "mean bond length": {"bar": "missed, with an error in a change of 2.7% among films, against a bar of 2% and 22% for predicting no change", "least_change_taken_as_resolved": "4%"}, "mean coordination number": {"bar": "missed, with an error in a change of 13% (15% among films), against a bar of 10% and 69% for predicting no change", "least_change_taken_as_resolved": "17%"}}, "failed": {"refractive index": "an error in a change of 76%, against a bar of 3.5% and 18% for predicting no change"}}, "atoms_in_the_cell": {"C": 99, "H": 10}, "density_g_per_cm3": 3.464, "youngs_modulus_gpa": 1001.35, "mean_coordination": 3.879, "mean_bond_length_angstrom": 1.503, "formation_energy_ev_per_atom": 0.582, "pressure_gpa": 44.702, "bulk_modulus_gpa": 488.009, "shear_modulus_gpa": 432.356, "electronic_dielectric_constant": 6.404, "hse06_gap_between_levels_at_gamma_ev": 2.856, "failures": [], "structure_from_the_learned_potential": {"cubic_cell_side_angstrom": 8.315, "positions_angstrom": {"C": [[6.564, 1.785, 6.551], [1.152, 4.318, 1.386], [2.306, 5.029, 3.342], [5.646, 5.697, 2.952], [4.297, 7.534, 7.699], [7.002, 3.678, 3.86], [4.65, 3.784, 2.265], [4.061, 4.988, 6.568], [2.332, 6.316, 0.089], [4.936, 1.261, 4.188], [0.127, 5.232, 2.095], [2.286, 6.47, 5.527], [3.232, 5.791, 1.227], [2.114, 7.662, 6.509], [5.172, 3.967, 6.901], [8.123, 5.703, 5.85], [6.561, 6.429, 3.772], [1.272, 2.83, 3.293], [2.708, 0.967, 3.136], [0.53, 8.314, 8.219], [5.031, 0.191, 1.812], [7.488, 0.583, 0.372], [6.016, 6.997, 4.947], [1.692, 1.877, 1.2], [2.524, 4.57, 1.937], [2.584, 0.646, 5.84], [3.238, 6.854, 2.281], [1.247, 1.236, 0.015], [0.432, 7.305, 4.3], [3.03, 2.41, 0.962], [0.856, 2.941, 1.84], [5.121, 8.151, 0.508], [6.292, 4.032, 5.08], [0.985, 6.855, 0.631], [3.616, 5.147, 4.032], [4.619, 7.249, 5.162], [2.858, 7.541, 7.79], [2.762, 2.462, 3.377], [1.72, 0.765, 2.126], [6.718, 6.759, 1.35], [7.328, 2.246, 4.175], [6.681, 4.355, 0.361], [1.926, 5.09, 7.398], [3.318, 3.251, 2.141], [2.683, 0.189, 4.391], [1.333, 5.379, 5.998], [6.391, 4.76, 7.211], [7.712, 2.192, 5.648], [6.535, 7.782, 0.29], [0.084, 5.87, 8.268], [0.889, 4.565, 8.204], [0.364, 0.713, 2.647], [5.285, 4.088, 0.938], [1.218, 4.02, 5.383], [0.83, 6.604, 2.138], [3.322, 2.871, 4.735], [6.781, 8.259, 5.135], [5.514, 6.139, 1.709], [7.297, 4.503, 6.098], [7.762, 2.611, 1.568], [7.453, 5.507, 0.989], [1.171, 2.085, 7.353], [1.149, 4.163, 3.923], [7.002, 7.419, 2.67], [6.193, 0.273, 6.4], [8.177, 4.755, 3.533], [4.666, 4.771, 3.213], [0.079, 7.646, 2.925], [1.893, 7.198, 4.286], [3.907, 1.091, 6.311], [6.377, 0.472, 2.553], [2.076, 6.478, 3.026], [4.146, 8.231, 4.132], [6.795, 1.845, 7.993], [4.652, 6.07, 7.601], [4.663, 3.461, 8.145], [8.281, 3.468, 6.145], [4.451, 2.093, 5.31], [3.934, 8.071, 2.644], [0.373, 1.745, 3.782], [2.32, 3.145, 5.754], [7.471, 3.044, 0.177], [6.37, 1.012, 4.004], [8.313, 8.253, 5.377], [5.936, 6.128, 6.981], [4.744, 8.217, 6.42], [3.381, 3.19, 8.094], [0.353, 3.314, 7.589], [1.659, 1.768, 6.032], [0.598, 7.785, 6.77], [4.638, 5.558, 0.731], [2.891, 4.028, 6.974], [8.033, 6.638, 6.985], [3.71, 5.941, 5.305], [7.947, 6.003, 4.392], [0.5, 1.332, 5.215], [6.715, 7.297, 7.256], [5.555, 2.918, 5.92], [7.544, 1.141, 1.759]], "H": [[7.082, 3.161, 2.147], [4.726, 1.828, 3.292], [1.999, 8.211, 1.574], [3.718, 3.876, 4.534], [6.288, 3.678, 3.082], [2.603, 0.107, 0.055], [3.728, 1.583, 0.971], [3.804, 1.531, 7.29], [5.816, 1.789, 0.152], [5.572, 4.803, 4.956]]}}, "structure_relaxed_by_dft": {"cubic_cell_side_angstrom": 8.315, "positions_angstrom": {"C": [[6.563, 1.789, 6.559], [1.142, 4.32, 1.38], [2.254, 5.025, 3.324], [5.694, 5.645, 2.933], [4.296, 7.529, 7.706], [7.019, 3.673, 3.848], [4.653, 3.754, 2.26], [4.057, 4.99, 6.52], [2.345, 6.331, 0.137], [4.929, 1.262, 4.206], [0.122, 5.242, 2.092], [2.278, 6.483, 5.532], [3.246, 5.752, 1.261], [2.114, 7.666, 6.526], [5.168, 3.984, 6.875], [8.131, 5.702, 5.853], [6.558, 6.409, 3.798], [1.276, 2.809, 3.296], [2.735, 0.92, 3.104], [0.52, 0.019, 8.205], [5.01, 0.186, 1.839], [7.474, 0.596, 0.378], [6.007, 6.941, 5.03], [1.678, 1.891, 1.195], [2.51, 4.545, 1.93], [2.577, 0.646, 5.85], [3.326, 6.673, 2.523], [1.236, 1.256, 0.008], [0.413, 7.307, 4.312], [3.028, 2.409, 0.954], [0.848, 2.946, 1.845], [5.117, 8.132, 0.539], [6.305, 4.012, 5.068], [0.978, 6.877, 0.633], [3.61, 5.455, 3.796], [4.611, 7.274, 5.193], [2.858, 7.546, 7.812], [2.777, 2.445, 3.366], [1.71, 0.761, 2.106], [6.724, 6.758, 1.358], [7.321, 2.233, 4.174], [6.69, 4.361, 0.334], [1.945, 5.103, 7.419], [3.312, 3.23, 2.138], [2.678, 0.18, 4.407], [1.337, 5.387, 6.007], [6.39, 4.773, 7.19], [7.712, 2.189, 5.651], [6.53, 7.788, 0.298], [0.083, 5.881, 8.266], [0.892, 4.583, 8.21], [0.358, 0.712, 2.646], [5.294, 4.086, 0.915], [1.224, 4.028, 5.383], [0.81, 6.624, 2.14], [3.357, 2.919, 4.715], [6.771, 8.253, 5.154], [5.529, 6.116, 1.702], [7.301, 4.502, 6.086], [7.756, 2.619, 1.568], [7.451, 5.508, 0.983], [1.197, 2.1, 7.342], [1.161, 4.146, 3.927], [6.981, 7.411, 2.688], [6.192, 0.292, 6.417], [8.185, 4.746, 3.533], [4.697, 4.718, 3.203], [0.059, 7.651, 2.94], [1.866, 7.198, 4.302], [3.895, 1.102, 6.328], [6.363, 0.467, 2.563], [1.989, 6.462, 3.031], [4.147, 8.248, 4.17], [6.788, 1.853, 8.006], [4.644, 6.071, 7.561], [4.658, 3.465, 8.117], [8.291, 3.467, 6.144], [4.45, 2.087, 5.328], [3.897, 8.112, 2.698], [0.368, 1.729, 3.781], [2.331, 3.163, 5.746], [7.486, 3.051, 0.174], [6.36, 0.999, 4.013], [8.301, 8.255, 5.389], [5.941, 6.16, 6.896], [4.736, 8.231, 6.444], [3.38, 3.202, 8.082], [0.376, 3.329, 7.59], [1.655, 1.765, 6.017], [0.597, 7.794, 6.768], [4.65, 5.521, 0.713], [2.889, 4.023, 6.957], [8.032, 6.645, 6.995], [3.703, 5.995, 5.262], [7.948, 5.991, 4.398], [0.498, 1.328, 5.207], [6.719, 7.32, 7.26], [5.564, 2.903, 5.925], [7.533, 1.144, 1.766]], "H": [[7.07, 3.179, 2.127], [4.718, 1.82, 3.305], [1.966, 8.212, 1.551], [3.874, 3.828, 4.535], [6.307, 3.707, 3.071], [2.627, 0.112, 0.078], [3.698, 1.556, 0.923], [3.786, 1.539, 7.306], [5.805, 1.813, 0.17], [5.555, 4.759, 4.915]]}}, "run_times": ["melt and quenches on learned NEPs in LAMMPS, and an anneal on PET-MAD-S 1.6, 6 runs (108 to 110 atoms): 6,392 to 7,489 s each on 4 vCPUs (AMD EPYC).", "r²SCAN+rVV10 relaxation in VASP, 6 runs (108 to 110 atoms): 338 to 1,140 s each on 16 vCPUs (AMD EPYC).", "r²SCAN response to a field in VASP, with no result: 229 s on 16 vCPUs (AMD EPYC).", "r²SCAN+rVV10 elastic constants in VASP, 6 runs (108 to 110 atoms): 714 to 1,072 s each on 16 vCPUs (AMD EPYC, Intel Xeon).", "HSE06 levels in VASP, 4 runs (108 to 110 atoms): 62 to 284 s each on 16 vCPUs (AMD EPYC, Intel Xeon).", "r²SCAN optical spectrum in VASP, 4 runs (108 to 110 atoms): 209 to 346 s each on 16 vCPUs (AMD EPYC, Intel Xeon).", "r²SCAN response to a field in VASP, 3 runs (109 to 110 atoms): 272 to 1,125 s each on 16 vCPUs (AMD EPYC, Intel Xeon).", "r²SCAN+rVV10 force constants in VASP, 2 runs (109 to 110 atoms): 323 to 748 s each on 16 vCPUs (AMD EPYC, Intel Xeon).", "r²SCAN+rVV10 force constants in VASP, with no result: 341 s on 16 vCPUs (AMD EPYC)."]}